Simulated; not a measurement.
{"formula": "C7H10Cl2F6N3O4P3", "space_group": "P2_1", "property": "orbital make-up of the electronic states", "method": {"name": "r²SCAN+rVV10, with Löwdin's projections of the states", "program": "our DFT code", "known_error": "In our tests on 61 crystals, our DFT code and VASP agreed within 0.05 eV on a centre and 1 point on a share nine times in ten, but another choice of orbitals often changes a share by 10 to 60% of itself, and typically moves a centre by 0.1 eV, or by 0.3 for an early metal's d and 0.7 for a metal's p."}, "notes": ["Our DFT code projects the states on free atoms' orbitals, made orthogonal by Löwdin's method, and our own script averages over energy, so counts and shares are approximate.", "A shell's centre is the mean energy of the middle 80% of its filled states, over all its element's atoms, and its marks are the means around their 10% and 90% points. Its count includes its share of the bonds, so a formally empty shell has one too.", "Energies are from the valence-band top, and states are counted down to −12 eV. A shell may have gaps between its marks, so its centre is a mean and needn't be a level. Weight in a distant band can pull a mark far out, and the centre too.", "The shares of the highest filled and the lowest empty state are means over any states that are degenerate with them. Those within 0.3 eV can differ, since a flatter band nearby can outweigh that state.", "The remaining notes are on the crystal's structure and ground state.", "In a crystal of molecules, the gap in r²SCAN+rVV10 was typically 35 to 45% narrower than by G₀W₀ in our tests."], "caution": "Some of these results are doubtful; see the notes after them.", "values": {"filled_shells": {"C 2p": {"electrons_per_atom": 2.4, "centre_eV": -5.55, "lower_mark_eV": -9.0, "upper_mark_eV": -1.8}, "H 1s": {"electrons_per_atom": 0.7, "centre_eV": -4.74, "lower_mark_eV": -10.0, "upper_mark_eV": -1.4}, "P 3p": {"electrons_per_atom": 1.4, "centre_eV": -5.71, "lower_mark_eV": -8.8, "upper_mark_eV": -1.8}, "O 2p": {"electrons_per_atom": 4.6, "centre_eV": -3.78, "lower_mark_eV": -8.0, "upper_mark_eV": -0.9}, "N 2p": {"electrons_per_atom": 4.4, "centre_eV": -2.27, "lower_mark_eV": -7.7, "upper_mark_eV": -0.1}, "Cl 3p": {"electrons_per_atom": 5.2, "centre_eV": -2.33, "lower_mark_eV": -5.4, "upper_mark_eV": -0.8}, "F 2p": {"electrons_per_atom": 5.2, "centre_eV": -5.16, "lower_mark_eV": -8.7, "upper_mark_eV": -3.1}}, "shares_within_0.3_eV_of_the_valence_band_top_percent": {"N 2p": 68, "O 2p": 14, "Cl 3p": 9, "P 3p": 2, "H 1s": 2, "C 2p": 1, "the rest": 4}, "shares_within_0.3_eV_of_the_conduction_band_bottom_percent": {"Cl 3p": 21, "P 3p": 16, "C 2p": 10, "O 2p": 5, "F 2p": 3, "H 1s": 2, "N 2p": 2, "the rest": 41}, "shares_of_the_highest_filled_state_percent": {"N 2p": 70, "O 2p": 12, "Cl 3p": 11, "P 3p": 2, "H 1s": 1, "C 2p": 1, "the rest": 4}, "shares_of_the_lowest_empty_state_percent": {"C 2p": 19, "Cl 3p": 16, "P 3p": 10, "F 2p": 5, "O 2p": 4, "H 1s": 3, "N 2p": 1, "the rest": 42}}, "structure": {"cell": {"a": 7.794, "b": 12.534, "c": 8.499, "beta": 112.17}, "sites": [["C", "2a", 0.0523, 0, 0.0518], ["C", "2a", 0.1612, 0.4991, 0.9959], ["C", "2a", 0.1681, 0.1025, 0.1258], ["C", "2a", 0.1908, 0.1441, 0.3001], ["C", "2a", 0.2415, 0.5067, 0.8593], ["C", "2a", 0.2987, 0.7124, 0.4141], ["C", "2a", 0.3886, 0.8032, 0.9678], ["H", "2a", 0.0572, 0.1637, 0.3054], ["H", "2a", 0.1551, 0.695, 0.3343], ["H", "2a", 0.1948, 0.5789, 0.7836], ["H", "2a", 0.2727, 0.2172, 0.319], ["H", "2a", 0.3445, 0.7863, 0.3739], ["H", "2a", 0.3877, 0.6468, 0.4104], ["H", "2a", 0.3915, 0.5111, 0.9266], ["H", "2a", 0.3664, 0.7663, 0.0742], ["H", "2a", 0.4013, 0.8893, 0.9851], ["H", "2a", 0.5126, 0.7707, 0.955], ["P", "2a", 0.1079, 0.4218, 0.5552], ["P", "2a", 0.213, 0.8158, 0.6378], ["P", "2a", 0.2183, 0.0305, 0.5696], ["O", "2a", 0.195, 0.4127, 0.7574], ["O", "2a", 0.2263, 0.779, 0.8197], ["O", "2a", 0.2902, 0.0678, 0.426], ["O", "2a", 0.3163, 0.7213, 0.5891], ["N", "2a", -0.0004, 0.8154, 0.5171], ["N", "2a", -0.0013, 0.032, 0.4973], ["N", "2a", 0.3238, 0.9244, 0.6476], ["Cl", "2a", 0.3088, 0.1472, 0.7433], ["Cl", "2a", 0.3357, 0.4291, 0.4979], ["F", "2a", 0.0767, 0.9794, 0.9049], ["F", "2a", 0.096, 0.1829, 0.0136], ["F", "2a", 0.127, 0.9181, 0.16], ["F", "2a", 0.2203, 0.4067, 0.0826], ["F", "2a", 0.2335, 0.5813, 0.1053], ["F", "2a", 0.3402, 0.08, 0.1271]], "relaxed_in": "r²SCAN+rVV10", "starting_structure": "a measured one from the Crystallography Open Database"}, "ground_state": {"method": "r²SCAN+rVV10", "program": "our DFT code", "energy_above_hull_meV_per_atom": 380, "magnetic_order": "none"}, "notes_on_the_results": {"notes": ["What a shell has below the lowest energy that is counted, as in the 2s bands of N, O and F, is left out, so its count can be short. That limit may run through a band here, so the marks and centres of H 1s may depend on it.", "The rest of the states lies in shells that aren't named, such as most elements' outer s, or in no orbital, as between the atoms. At the conduction-band bottom it is so large that the named shells are a poor description."]}, "run_times": {"this_property": ["Our DFT code, r²SCAN+rVV10 single point with density of states (70 atoms, 48 k-points, 280-point k-mesh for the density of states): 12 min on 16 vCPUs (Intel Xeon)."]}}